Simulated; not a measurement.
{"formula": "MgCuP", "space_group": "Pnma", "property": "point defect", "of": {"defect": "Al on Mg's site"}, "method": {"name": "HSE06 supercell at one k-point, with the atoms held where r²SCAN left them after a search in PBEsol, and corrected for its size", "program": "VASP 6.6.1, with our DFT code for the band gap and the permittivities, and pydefect 0.10.1 for the correction", "known_error": "Twenty donors' levels were 0.13 eV from measured ones on average, but the eight deeper than 0.1 eV were 0.3 off and the worst 1.2."}, "notes": ["Charges from +1 to −1 were calculated, in a supercell of 48 atoms whose images lie 9.6 Å apart. There, at one mean-value k-point, away from Γ, VASP relaxed eight defect structures with PBEsol, and then, with r²SCAN, the best at each charge that the defect held. A relaxation stops, often at its first step in the second functional, once it is predicted to gain under 4 meV more in the first or 8 meV in the second, and that gain is counted. One that runs out of steps may have up to 50 meV left. The size correction (after Kumagai and Oba) uses a static permittivity of 20 to 23 by axis.", "Only the nearest neighbours are listed, so longer bonds may be left out.", "A shallow level's depth isn't the hybrid's own, since the model takes its mass and permittivity from the study in r²SCAN."], "caution": "Some of these results are doubtful; see the notes after them.", "values": {"host_band_gap_eV": 0.49, "stable_charges": [1, 0], "further_charges_may_be_stable": true, "transition_levels": [{"charges": "+1/0", "above_valence_band_eV": 0.49, "below_conduction_band_eV": 0.0, "kind": "shallow donor"}]}, "structure": {"cell": {"a": 6.494, "b": 3.824, "c": 7.089}, "sites": [["Mg", "4c", 0.0311, 0.25, 0.1802], ["Cu", "4c", 0.1253, 0.25, 0.5615], ["P", "4c", 0.2537, 0.25, 0.8785]], "relaxed_in": "r²SCAN", "starting_structure": "a calculated one from the Materials Project"}, "ground_state": {"method": "r²SCAN", "program": "our DFT code", "energy_above_hull_meV_per_atom": 0, "magnetic_order": "none"}, "notes_on_the_results": {"notes": ["VASP then ran HSE06 on two of the defect's structures and on the perfect cell, with the atoms held. Those are the states that were stable in r²SCAN or might become so, and the hybrid hasn't tested any other charge. The valence-band top is the perfect cell's highest level, moved by r²SCAN's step from its k-point to the true top, and the gap of 0.5 eV is HSE06's by our DFT code.", "As the Fermi level rises through the gap, the defect's charge goes from +1 to 0. (+1/0) is shallow: no deeper state of its electron was found, and a hydrogen-like model with a calculated band mass of 0.34 free-electron masses binds it by under 0.01 eV. No negative state was found to be stable in the gap.", "Counting from the valence-band top, the study from r²SCAN's energies, in the same gap, has (+1/0) shallow, under 0.01 eV from the conduction-band bottom by a hydrogen-like model.", "At a charge of +1, it has 5 P at 2.48 to 2.71 Å and 6 Cu at 2.72 to 3.18 Å, where Mg had 5 P at 2.58 to 2.75 Å and 6 Cu at 2.77 to 3.14 Å.", "At a charge of −1 the extra electrons spread widely from each of the search's usual starting structures that settled in PBEsol, whose conduction band lies too low. So four distorted starting structures were relaxed again at a k-point where that band lies 0.62 eV higher. None gave a settled structure with those electrons localised in the gap. A DX centre isn't ruled out.", "The remaining notes are on the crystal's structure and ground state.", "In r²SCAN, a gap as narrow as this crystal's is often half the real one, or less."]}, "run_times": {"this_property": ["Our DFT code, r²SCAN single point (12 atoms, 54 k-points): 8 s on 4 vCPUs (AMD EPYC).", "Our DFT code, HSE06 single point with band energies (12 atoms, 108 k-points, bands at 3 k-points): 89 s on 16 vCPUs (AMD EPYC).", "Our DFT code, r²SCAN single point with band energies (12 atoms, 108 k-points, bands at 4 k-points): 9 s on 4 vCPUs (AMD EPYC).", "Our DFT code, r²SCAN DFPT Γ-point phonons, permittivity and Born charges with their ground state (12 atoms, 128 k-points, 432-point k-mesh for the density and further k-points of its own for the field's response): 1.9 min on 16 vCPUs (AMD EPYC).", "pydefect, finite-size charge corrections, 8 runs: 2 to 3 s each on 4 vCPUs, summing to 18 s.", "Its runs, timed or not, include those on the perfect crystal, and the semilocal search for the defect's structures."]}}